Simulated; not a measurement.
{"material": "amorphous Ge₀.₇Si₀.₃O₁.₇₁N₀.₁₉ on 4H-SiC", "family": "amorphous insulators on GaN and silicon carbide", "design": {"channel": "4H-SiC", "host": "Ge", "guest": "Si", "share": 0.3, "nitrogen": 0.1}, "what": "one cell of amorphous Ge₀.₇Si₀.₃O₁.₇₁N₀.₁₉", "formula": "Ge28N8O68Si12", "method": "Quenched from the melt with the learned potential PET-MAD, which also gave the vibrations, and relaxed with its cell in r²SCAN (our DFT code). The gap with vibrations is from one snapshot, so its difference from the gap at rest is noisy. A gap is at Γ. It passes over one filled level for every 20 anions, and up to as many empty ones that are spread over fewer than ten atoms. The optical permittivity is from r²SCAN in VASP.", "check_against_measurements": {"summary": "Barriers for holes were compared with 18 photoemission values from three groups, mostly of simple oxides on GaN. A change of insulator within one group's values was 0.63 eV off, against 1.03 eV for predicting no change, but among the metal oxides alone it was hardly better than predicting no change. Barriers for electrons failed the same check (1.6 eV off, no better than no change), and oxynitrides, the interface's own dipole and the other properties are unchecked.", "properties": {"barrier for holes": {"bar": "missed, with an error in a change of 0.63 eV, where 0.5 was allowed and predicting no change gives 1.03", "least_change_taken_as_resolved": "0.65 eV"}}, "failed": {"barrier for electrons": "an error in a change of 1.63 eV, against a bar of 0.50 and 1.60 for predicting no change"}}, "known_limit": "Against 12 measured cases on GaN and SiC, ten of this method's conduction edges were within about 0.8 eV, as often high as low. MgO's was about 3 eV too low, and that of an oxide of Al and Ti 1.5 eV too high. So a change in the barrier for electrons between insulators was no better than predicting none.", "caveats": ["By our own rule, a cell is partly crystallised if its cations' strongest Bragg peak is over half a perfect crystal's. Glassy ones have 0.15 to 0.4 of it, and some lie between.", "The hybrid's gaps of these glasses can miss those of real films by about 2 eV either way. Silica's is 9.9 eV against a measured 8.9 (Afanas'ev and Stesmans, 2000), and MgO's barriers on GaN are 2.3 eV for holes and 0.1 for electrons, against a measured 1.2 and 2.8 (Supardan and colleagues, 2019)."], "quench_ps": 13.8, "partly_crystallised": false, "density_g_cm3": 3.245, "optical_permittivity_zz": 2.617, "gap_ev": {"r2scan": 3.865, "hse06": 4.921, "dielectric_dependent_pbe0": 6.979, "dielectric_dependent_pbe0_with_vibrations": 6.512}, "cations": {"Ge": {"anions_around": 3.821, "median_bond_angstrom": 1.756}, "Si": {"anions_around": 4.0, "median_bond_angstrom": 1.621}}, "largest_force_left_ev_angstrom": 0.046, "structure_from_learned_potential": {"lattice_angstrom": [[12.245, 0.0, 0.0], [0.0, 12.245, 0.0], [0.0, 0.0, 12.245]], "sites_fractional": [["N", 0.2969, 0.5492, 0.3454], ["O", 0.9756, 0.6931, 0.5847], ["O", 0.5646, 0.7149, 0.2908], ["O", 0.7761, 0.7148, 0.1917], ["Ge", 0.4839, 0.3765, 0.9554], ["Ge", 0.8723, 0.6393, 0.5031], ["Ge", 0.4433, 0.5367, 0.2728], ["Ge", 0.4849, 0.8247, 0.3389], ["O", 0.9293, 0.1731, 0.7281], ["O", 0.9255, 0.481, 0.9519], ["O", 0.4616, 0.8414, 0.6872], ["Ge", 0.2, 0.4384, 0.3322], ["O", 0.9409, 0.65, 0.8138], ["O", 0.5595, 0.037, 0.0303], ["Ge", 0.7082, 0.1931, 0.3828], ["Si", 0.0357, 0.7086, 0.8903], ["Ge", 0.2706, 0.0477, 0.4486], ["O", 0.188, 0.9884, 0.9471], ["O", 0.1651, 0.1235, 0.5084], ["Ge", 0.2624, 0.3286, 0.8255], ["O", 0.8314, 0.9471, 0.0966], ["Ge", 0.657, 0.2784, 0.619], ["O", 0.3495, 0.7798, 0.3178], ["Ge", 0.4852, 0.1852, 0.8171], ["O", 0.246, 0.363, 0.2182], ["O", 0.7188, 0.3288, 0.3359], ["Ge", 0.8172, 0.0098, 0.9696], ["O", 0.9689, 0.6528, 0.2703], ["O", 0.5174, 0.5197, 0.4019], ["O", 0.5096, 0.8613, 0.4732], ["O", 0.552, 0.6698, 0.8348], ["O", 0.9241, 0.8574, 0.264], ["O", 0.5436, 0.0571, 0.811], ["Ge", 0.0921, 0.2421, 0.4672], ["O", 0.3747, 0.4089, 0.8697], ["O", 0.7622, 0.601, 0.5839], ["N", 0.261, 0.1631, 0.08], ["O", 0.3957, 0.4473, 0.5679], ["O", 0.9834, 0.053, 0.2155], ["Ge", 0.3036, 0.0631, 0.1861], ["Si", 0.9295, 0.1567, 0.2754], ["Si", 0.4636, 0.1907, 0.3622], ["O", 0.5835, 0.1483, 0.3283], ["Si", 0.4937, 0.4224, 0.4853], ["N", 0.3337, 0.189, 0.8393], ["O", 0.4681, 0.3126, 0.412], ["O", 0.7124, 0.9456, 0.8962], ["N", 0.948, 0.2667, 0.9435], ["Si", 0.8703, 0.7396, 0.2822], ["O", 0.1923, 0.3422, 0.4411], ["Si", 0.2383, 0.6701, 0.7853], ["Ge", 0.794, 0.358, 0.2161], ["Si", 0.0646, 0.9375, 0.9558], ["O", 0.5443, 0.251, 0.9285], ["O", 0.2922, 0.9322, 0.5304], ["O", 0.433, 0.3643, 0.0904], ["O", 0.9639, 0.6857, 0.003], ["O", 0.821, 0.7306, 0.4059], ["Ge", 0.2718, 0.4753, 0.6306], ["Ge", 0.6382, 0.7207, 0.1676], ["O", 0.3921, 0.1837, 0.2421], ["Si", 0.9568, 0.5272, 0.3085], ["O", 0.1754, 0.7334, 0.6852], ["Ge", 0.3291, 0.2831, 0.1418], ["O", 0.3271, 0.7463, 0.8463], ["O", 0.7559, 0.622, 0.9285], ["O", 0.9856, 0.2839, 0.5537], ["O", 0.5178, 0.9461, 0.2693], ["Si", 0.9223, 0.2926, 0.6698], ["O", 0.5878, 0.6179, 0.0824], ["N", 0.759, 0.9294, 0.5771], ["O", 0.9782, 0.3879, 0.7438], ["Ge", 0.2821, 0.6836, 0.4041], ["Ge", 0.0099, 0.3874, 0.8857], ["O", 0.3977, 0.114, 0.4457], ["O", 0.5433, 0.2496, 0.7], ["Ge", 0.3982, 0.8371, 0.5606], ["O", 0.3666, 0.9564, 0.1166], ["N", 0.7976, 0.8851, 0.6444], ["O", 0.0243, 0.2138, 0.3466], ["O", 0.5016, 0.8767, 0.9085], ["Ge", 0.6165, 0.6014, 0.9437], ["Ge", 0.8357, 0.253, 0.0381], ["Si", 0.5844, 0.98, 0.9102], ["Ge", 0.1151, 0.6731, 0.5703], ["Ge", 0.6984, 0.5169, 0.6765], ["Ge", 0.2368, 0.1212, 0.9328], ["O", 0.6851, 0.1787, 0.5237], ["O", 0.8551, 0.4829, 0.2368], ["O", 0.1287, 0.1756, 0.8508], ["O", 0.7641, 0.1417, 0.9832], ["Ge", 0.9861, 0.1527, 0.8583], ["O", 0.7406, 0.3573, 0.0798], ["O", 0.1481, 0.6402, 0.8777], ["Ge", 0.5114, 0.9429, 0.1258], ["O", 0.068, 0.4626, 0.288], ["N", 0.8837, 0.2451, 0.1802], ["O", 0.5883, 0.4649, 0.9222], ["O", 0.0625, 0.8351, 0.8738], ["O", 0.1497, 0.726, 0.4408], ["Ge", 0.4609, 0.7791, 0.8154], ["O", 0.9248, 0.523, 0.4382], ["O", 0.238, 0.0255, 0.3067], ["O", 0.3002, 0.5643, 0.7379], ["O", 0.1538, 0.3896, 0.9036], ["Si", 0.946, 0.9379, 0.164], ["O", 0.8242, 0.1178, 0.3513], ["O", 0.1636, 0.536, 0.5585], ["Si", 0.8847, 0.6044, 0.9287], ["O", 0.2325, 0.35, 0.6876], ["O", 0.0439, 0.9017, 0.0816], ["O", 0.5977, 0.8348, 0.0939], ["O", 0.3531, 0.7037, 0.531], ["O", 0.7884, 0.3287, 0.6608], ["O", 0.6087, 0.4035, 0.5586], ["N", 0.9572, 0.0212, 0.9156]]}, "structure_after_r2scan": {"lattice_angstrom": [[11.521, 0.221, 0.053], [0.221, 12.789, 0.176], [0.053, 0.176, 12.407]], "sites_fractional": [["N", 0.272, 0.5517, 0.3432], ["O", 0.9411, 0.6693, 0.5871], ["O", 0.5599, 0.7146, 0.2896], ["O", 0.7742, 0.7394, 0.1819], ["Ge", 0.5062, 0.3734, 0.9729], ["Ge", 0.841, 0.6367, 0.4907], ["Ge", 0.4028, 0.5267, 0.241], ["Ge", 0.4689, 0.8229, 0.3265], ["O", 0.9264, 0.173, 0.7304], ["O", 0.9205, 0.4904, 0.9233], ["O", 0.5084, 0.7817, 0.6627], ["Ge", 0.1932, 0.4321, 0.3368], ["O", 0.9539, 0.6796, 0.8194], ["O", 0.5334, 0.0206, 0.0182], ["Ge", 0.7071, 0.1947, 0.3895], ["Si", 0.0529, 0.7214, 0.9026], ["Ge", 0.2899, 0.0292, 0.4776], ["O", 0.205, 0.0117, 0.9411], ["O", 0.1748, 0.1151, 0.5209], ["Ge", 0.2781, 0.3468, 0.8379], ["O", 0.8375, 0.9362, 0.0972], ["Ge", 0.6573, 0.2933, 0.6118], ["O", 0.3323, 0.7658, 0.3079], ["Ge", 0.4999, 0.2034, 0.8184], ["O", 0.2819, 0.3871, 0.2267], ["O", 0.7167, 0.3253, 0.3416], ["Ge", 0.8214, 0.0129, 0.9802], ["O", 0.9619, 0.6395, 0.2623], ["O", 0.5039, 0.4822, 0.3512], ["O", 0.5039, 0.8546, 0.4565], ["O", 0.5324, 0.6624, 0.8624], ["O", 0.9479, 0.8443, 0.2579], ["O", 0.5564, 0.077, 0.8097], ["Ge", 0.1034, 0.2283, 0.4677], ["O", 0.3859, 0.4207, 0.8962], ["O", 0.7117, 0.6138, 0.5594], ["N", 0.2485, 0.1913, 0.078], ["O", 0.3974, 0.4726, 0.5435], ["O", 0.9732, 0.0471, 0.2193], ["Ge", 0.2351, 0.0196, 0.2136], ["Si", 0.9383, 0.154, 0.2782], ["Si", 0.4554, 0.1854, 0.3745], ["O", 0.5842, 0.1467, 0.3328], ["Si", 0.4874, 0.4158, 0.4601], ["N", 0.3452, 0.2119, 0.8478], ["O", 0.4643, 0.2963, 0.4352], ["O", 0.7201, 0.9555, 0.9006], ["N", 0.9292, 0.2714, 0.9364], ["Si", 0.8735, 0.7404, 0.273], ["O", 0.1956, 0.3336, 0.441], ["Si", 0.2434, 0.6807, 0.7709], ["Ge", 0.7882, 0.3541, 0.2197], ["Si", 0.0856, 0.9517, 0.9609], ["O", 0.5764, 0.263, 0.9193], ["O", 0.3129, 0.9283, 0.5778], ["O", 0.4609, 0.3395, 0.1044], ["O", 0.9799, 0.6746, 0.0077], ["O", 0.8164, 0.7361, 0.3939], ["Ge", 0.2803, 0.4887, 0.6321], ["Ge", 0.627, 0.7231, 0.164], ["O", 0.373, 0.1919, 0.2693], ["Si", 0.9382, 0.5213, 0.3033], ["O", 0.1511, 0.7256, 0.6806], ["Ge", 0.3352, 0.273, 0.1534], ["O", 0.3259, 0.7747, 0.7999], ["O", 0.7589, 0.6416, 0.928], ["O", 0.9875, 0.2722, 0.5497], ["O", 0.5224, 0.9301, 0.2516], ["Si", 0.9259, 0.2866, 0.6668], ["O", 0.6044, 0.6074, 0.0972], ["N", 0.8648, 0.9389, 0.5912], ["O", 0.9907, 0.3724, 0.7371], ["Ge", 0.2669, 0.6794, 0.4013], ["Ge", 0.0034, 0.3838, 0.8781], ["O", 0.411, 0.1071, 0.4686], ["O", 0.5414, 0.2727, 0.6986], ["Ge", 0.4091, 0.8191, 0.56], ["O", 0.3331, 0.9405, 0.1263], ["N", 0.7883, 0.914, 0.6364], ["O", 0.0477, 0.1949, 0.3436], ["O", 0.5105, 0.8866, 0.865], ["Ge", 0.6212, 0.598, 0.9585], ["Ge", 0.8314, 0.248, 0.0477], ["Si", 0.5817, 0.9852, 0.8994], ["Ge", 0.091, 0.6636, 0.5725], ["Ge", 0.6107, 0.5478, 0.6366], ["Ge", 0.2437, 0.1463, 0.9442], ["O", 0.6855, 0.1894, 0.5289], ["O", 0.8357, 0.4802, 0.2287], ["O", 0.1301, 0.1899, 0.852], ["O", 0.7613, 0.1347, 0.0141], ["Ge", 0.985, 0.1586, 0.8604], ["O", 0.7263, 0.3458, 0.0893], ["O", 0.1722, 0.6542, 0.8808], ["Ge", 0.482, 0.9298, 0.1146], ["O", 0.0497, 0.4432, 0.2933], ["N", 0.8918, 0.2471, 0.186], ["O", 0.6071, 0.467, 0.9367], ["O", 0.0797, 0.8436, 0.8965], ["O", 0.1254, 0.7185, 0.4454], ["Ge", 0.4759, 0.7761, 0.8009], ["O", 0.8947, 0.5235, 0.429], ["O", 0.2821, 0.9721, 0.3529], ["O", 0.3176, 0.5799, 0.7278], ["O", 0.1515, 0.3979, 0.9034], ["Si", 0.9557, 0.9353, 0.1672], ["O", 0.8342, 0.1245, 0.3632], ["O", 0.1519, 0.534, 0.5691], ["Si", 0.895, 0.6149, 0.9219], ["O", 0.2631, 0.3697, 0.6985], ["O", 0.0666, 0.9166, 0.0872], ["O", 0.5559, 0.8127, 0.0749], ["O", 0.347, 0.7006, 0.5228], ["O", 0.7905, 0.3327, 0.6581], ["O", 0.6083, 0.412, 0.5385], ["N", 0.9658, 0.0313, 0.9227]]}, "run_times": ["r²SCAN and HSE06 on the channel's crystal in our DFT code (8 atoms): 8 s on 16 vCPUs (Intel Xeon).", "melt, quench and vibrations of the glass with PET-MAD, 6 runs (116 atoms): 2,168 to 2,558 s each on 4 vCPUs (AMD EPYC).", "r²SCAN relaxation of the glass in our DFT code, 5 runs (116 atoms): 265 to 1,025 s each on 16 vCPUs (Intel Xeon).", "levels of the glass in our DFT code, once with HSE06 and twice with dielectric-dependent PBE0, 5 runs (116 atoms): 585 to 1,162 s each on 16 vCPUs (Intel Xeon).", "r²SCAN relaxation of the glass in our DFT code, with no result: 344 s on 16 vCPUs (Intel Xeon).", "melt and quench of the insulator on the channel with PET-MAD, 10 runs (287 atoms): 1,074 to 1,807 s each on 16 vCPUs (AMD EPYC, Intel Xeon).", "r²SCAN relaxation of the stack in our DFT code, 10 runs (383 atoms): 237 to 685 s each on 16 vCPUs (Intel Xeon)."]}